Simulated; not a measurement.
{"formula": "Ba2YNbO6", "space_group": "Fm-3m", "property": "large polarons", "method": {"name": "r²SCAN, by Fröhlich's model and Feynman's solution of it, from the band masses, the Born charges and the vibrations at Γ", "program": "dft", "known_error": "In our tests on six simple semiconductors and halides, the electrons' coupling lay within 20% of the value that follows from measurements in five (listed by Devreese, arXiv:cond-mat/0004497) and was half of it in CuCl (whose measured phonon we took from memory), and holes, edges of d or f bands and compounds of Pb, Bi or Po weren't tested."}, "notes": ["Masses are in electron masses, at the polar phonons' energy from each band edge, and α is the Fröhlich coupling. The model leaves out short-range forces, which can trap a carrier whatever its α.", "The remaining notes are on the crystal's structure and ground state.", "In a wide-gap oxide of Ti, V, Nb, Ta, Mo or W, the gap in r²SCAN is typically 0 to 15% below the measured edge of absorption, by our tests."], "caution": "Some of these results are doubtful; see the notes after them.", "structure": {"cell": {"a": 8.46}, "sites": [["Ba", "8c", 0.25, 0.25, 0.25], ["Y", "4a", 0, 0, 0], ["Nb", "4b", 0.5, 0.5, 0.5], ["O", "24e", 0.2641, 0, 0]], "relaxed_in": "r²SCAN", "starting_structure": "a measured one from the Crystallography Open Database"}, "values": {"electron_frohlich_coupling": null, "electron_polaron_binding_meV": null, "electron_polaron_mass_m_e": null, "hole_frohlich_coupling": null, "hole_polaron_binding_meV": null, "hole_polaron_mass_m_e": null, "mean_longitudinal_polar_phonon_meV": null}, "ground_state": {"method": "r²SCAN", "program": "dft", "energy_above_hull_meV_per_atom": 0, "magnetic_order": "none"}, "notes_on_the_results": {"notes": ["A vibration at Γ is imaginary, at 79i cm⁻¹, so the crystal would distort. That vibration's kinetic energy is 100% O.", "ε∞ is 4.43. What follows is for the undistorted crystal, and leaves out any vibration that stays imaginary with the long wave's own field. By the others, 1/ε∞ − 1/ε₀, as a mean over directions, is 0.207. The longitudinal polar modes that screen most lie between 36 and 87 meV. Of all this, only ε∞ counts as a value.", "Electrons, at Γ: the conductivity mass is 0.76, and α uses ⟨√m⟩² = 1.0, over 3 bands. Summed over the polar modes, α is 3.16, and with a mean phonon of 64 meV the length √(ħ/2mω) is 7.6 Å. The polaron is bound by 211 meV, and its mass is 1.7. With the band's anisotropy, the coupling is taken to add to the polaron's mass as α = 3.67 would in a round band. The bands' mixing, which is left out, would make the polaron heavier. By direction and band, the masses run from about 0.48 to 15 or more, so one mass stands for them only roughly. None of these numbers for the electrons counts as a value, since the crystal would distort.", "Holes, at Γ: the conductivity mass is 2.0, and α uses ⟨√m⟩² = 2.1, over 3 bands. Summed over the polar modes, α is 4.50, and with a mean phonon of 64 meV the length √(ħ/2mω) is 5.3 Å. The polaron is bound by 308 meV, and its mass is 7.2. The bands' mixing, which is left out, would make the polaron heavier. By direction and band, the masses run from about 1.0 to 16 or more, so one mass stands for them only roughly. So heavy a carrier, with so short a length, may really be a small polaron, which this model doesn't describe. None of these numbers for the holes counts as a value, since the crystal would distort."]}, "run_times": {"this_property": ["r²SCAN DFPT Γ-point phonons, permittivity and Born charges with their ground state (10 atoms, 4×4×4 k-mesh, 4×4×4 k-mesh for the density and further k-points of its own for the field's response): 38 s on 4 vCPUs (AMD EPYC).", "r²SCAN single point with band energies (10 atoms, 4×4×4 k-mesh, bands at 49 k-points): 8 s on 4 vCPUs (AMD EPYC).", "Together these used 3.1 vCPU-minutes."]}}